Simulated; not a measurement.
{"formula": "ZrO2", "space_group": "P2_1/c", "property": "a dopant's or impurity's charge states, levels and formation energy", "of": {"defect": "interstitial C"}, "series": ["Guests between the atoms in ZrO2 (P2_1/c)", "C between the atoms in different crystals"], "results": {"r²SCAN": {"method": {"name": "r²SCAN supercell at one k-point, searched from several starting structures in PBEsol, with more supplied afterwards, corrected for its size, and set against HSE06's band edges, with the energies of the states that are stable or nearly so from a larger supercell of 144 atoms", "program": "VASP 6.6.1 for the supercells and the alignment of the band edges, and our DFT code for the host's permittivities, gap in HSE06 and competing phases, with our own scripts for the search, the relaxations and the size correction", "known_error": "As it's run here, against 10 measured levels of interstitials (all in Si or Ge), this method was 0.08 eV off on average, or 7% of the gap (18% at worst), where guessing mid-gap is 27% off. Any that it didn't find in the gap (2) count as at its edge. That passed our mark. The tests of the method as it's run here weren't blind: the calculation, and our rules for which values count, were refined after results on those cases had been seen, though nothing was fitted to them. Formation energies were checked only for 8 interstitial 3d metals in Si, and were 0.43 eV (16%) from measured ones on average, and mostly too low.", "formation_energies": "They are VASP's, all lowered by 0.11 eV, which is our DFT code's difference from it on single points at a charge of +2, each with its own elements. That is because VASP's PAW files here are lighter. At a charge of +4 the shifted energy still lies about 0.16 eV above our DFT code's."}, "values": {"host_band_gap_in_HSE06_eV": 5.21, "stable_charges": [4, 2, 1, -2, -4], "further_charges_may_be_stable": true, "transition_levels": [{"charges": "+4/+2", "above_valence_band_eV": 2.24, "below_conduction_band_eV": 2.97}, {"charges": "+2/+1", "above_valence_band_eV": 3.45, "below_conduction_band_eV": 1.75}, {"charges": "+1/-2", "above_valence_band_eV": 3.53, "below_conduction_band_eV": 1.67}, {"charges": "-2/-4", "above_valence_band_eV": 4.3, "below_conduction_band_eV": 0.9}], "formation_energy_with_fermi_level_at_valence_band_top_eV": {"+4": -5.93, "+3": -3.01, "+2": -1.45, "+1": 2.0, "0": 5.54, "-1": 9.19, "-2": 12.6, "-4": 21.21}, "formation_energy_with_fermi_level_in_mid_gap_eV": 3.75, "growth_for_these_energies": {"favours_the_defect": "most", "chemical_potentials_from_elements_at_0_K_eV": {"C": 0.0}, "in_equilibrium_with": ["elemental C"]}, "unpaired_electrons": {"+4": 0, "+2": 0, "+1": 1, "-2": 0, "-4": 0}, "capture_of_a_carrier": {"charge_before": -2, "captures": "hole", "zero_phonon_line_eV": 3.42, "relaxation_energy_eV": 1.17, "mean_phonon_energy_meV": null, "huang_rhys_factor": null, "classical_barrier_to_nonradiative_capture_eV": null, "emission_peak_if_radiative_eV": 2.25, "emission_width_at_300_K_eV": 0.69}}, "bader_charges": {"method": "Bader's partition of r²SCAN's density in our DFT code, on VASP's structures and spins, in units of e. They are usually much smaller than formal charges.", "by_the_cell's_charge": {"+4": {"guest": 2.27, "nearest_neighbours": [{"element": "O", "count": 3, "mean_charge": -1.28, "in_the_perfect_crystal": -1.32}]}, "+2": {"guest": 1.18, "nearest_neighbours": [{"element": "O", "count": 2, "mean_charge": -1.32, "in_the_perfect_crystal": -1.32}]}, "+1": {"guest": 0.6, "nearest_neighbours": [{"element": "O", "count": 2, "mean_charge": -1.29, "in_the_perfect_crystal": -1.32}]}, "−2": {"guest": -0.85, "nearest_neighbours": [{"element": "O", "count": 1, "mean_charge": -1.19, "in_the_perfect_crystal": -1.37}]}, "−4": {"guest": -1.89, "nearest_neighbours": [{"element": "Zr", "count": 4, "mean_charge": 2.5, "in_the_perfect_crystal": 2.69}]}}}, "second_code": {"method": "Our DFT code repeated the stable states in r²SCAN as single points on VASP's structures and spins, with its own PAW files and its own energies of the elements. It then searched each for a lower electronic state, with the spin free and the atoms held. The structures, the band edges, any change in a larger supercell and any hydrogen-like estimate are taken from the first calculation, so those aren't checked.", "levels_above_valence_band": {"(+4/+2)": {"VASP_eV": 2.24, "dft_eV": 2.32, "difference_as_percent_of_the_gap": 1.5}, "(+2/+1)": {"VASP_eV": 3.45, "dft_eV": 3.53, "difference_as_percent_of_the_gap": 1.4}, "(+1/−2)": {"VASP_eV": 3.53, "dft_eV": 3.53, "difference_as_percent_of_the_gap": -0.1}, "(−2/−4)": {"VASP_eV": 4.3, "dft_eV": 4.32, "difference_as_percent_of_the_gap": 0.3}}, "formation_energy_from_the_elements_in_mid_gap": {"VASP_eV": 3.87, "dft_eV": 3.75, "difference_as_percent": -2.9}, "search_by_charge": {"+4": "It found no state more than 0.05 eV lower.", "+2": "It found no state more than 0.05 eV lower.", "+1": "It found no state more than 0.05 eV lower.", "−2": "It found no state more than 0.05 eV lower.", "−4": "It found no state more than 0.05 eV lower."}}, "g0w0": {"method": "Our DFT code ran G₀W₀ from r²SCAN, without spin–orbit coupling, on the host's own cell, with a k-mesh of 3×3×3, and on the defect's closed shells, with the supercell's 72 sites and one k-point. A closed shell's quasiparticle gives the level with the atoms held, and our own code corrects that for the cell's size, taking its charge as a point. VASP's energy of the relaxation that follows is added where an electron leaves, and subtracted where one arrives. A level that takes several electrons at once is the mean of its steps. These levels weren't converged in the cell's size or checked against measurements, and a d or f level can depend strongly on the functional from which G₀W₀ starts.", "host's_gap_eV": 5.5, "levels": {"(+4/+2)": {"r²SCAN's_level_as_percent_of_HSE06's_gap": 43, "G₀W₀'s_level_above_its_valence_band_eV": 2.22, "as_percent_of_its_gap": 40, "steps": [{"from_charge": 4, "to_charge": 3, "G₀W₀'s_level_with_the_atoms_held_eV": 4.42, "r²SCAN's_relaxation_energy_eV": 1.17, "change_in_a_larger_supercell_eV": -0.08}, {"from_charge": 2, "to_charge": 3, "G₀W₀'s_level_with_the_atoms_held_eV": -0.12, "r²SCAN's_relaxation_energy_eV": 1.48, "change_in_a_larger_supercell_eV": -0.09}]}, "(+2/+1)": {"r²SCAN's_level_as_percent_of_HSE06's_gap": 66, "G₀W₀'s_level_above_its_valence_band_eV": 3.71, "as_percent_of_its_gap": 68, "steps": [{"from_charge": 2, "to_charge": 1, "G₀W₀'s_level_with_the_atoms_held_eV": 4.86, "r²SCAN's_relaxation_energy_eV": 1.1, "change_in_a_larger_supercell_eV": -0.04}]}}}}, "HSE06": {"method": {"name": "HSE06 supercell at one k-point, with the atoms relaxed from where r²SCAN left them after a search in PBEsol, and from the structures that were supplied afterwards, and corrected for its size, with r²SCAN's changes of energy in a larger supercell of 144 atoms", "program": "Our DFT code, after the semilocal runs in VASP 6.6.1, with our own scripts for the search, the relaxations and the size correction", "known_error": "As it's run here, against 9 measured levels of interstitials (all in Si or Ge), this method was 0.13 eV off on average, or 12% of the gap (28% at worst), where guessing mid-gap is 26% off. Any that it didn't find in the gap (2) count as at its edge. That missed our pass mark, since it lacked over a fifth of the levels. It gave no value for 1 more. The tests of the method as it's run here weren't blind: the calculation, and our rules for which values count, were refined after results on those cases had been seen, though nothing was fitted to them."}, "values": {"host_band_gap_eV": 5.29, "stable_charges": [4, 2, -2, -4], "further_charges_may_be_stable": true, "transition_levels": [{"charges": "+4/+2", "above_valence_band_eV": 2.43, "below_conduction_band_eV": 2.86}, {"charges": "+2/-2", "above_valence_band_eV": 3.63, "below_conduction_band_eV": 1.66}, {"charges": "-2/-4", "above_valence_band_eV": 4.51, "below_conduction_band_eV": 0.77}]}, "second_code": {"method": "For a random sample, VASP repeated this study in HSE06 with its own PAW files, from the same structures of r²SCAN's and those that were supplied, which it relaxed. It shares the host's gap, the step from the supercell's k-point to the valence-band top, the permittivity and r²SCAN's changes in a larger supercell. It tried only the spins that those structures had, and made no search for a lower state.", "levels_above_valence_band": {"(+4/+2)": {"dft_eV": 2.43, "VASP_eV": 2.35, "difference_as_percent_of_the_gap": -1.4}, "(+2/−2)": {"dft_eV": 3.63, "VASP_eV": 3.6, "difference_as_percent_of_the_gap": -0.5}, "(−2/−4)": {"dft_eV": 4.51, "VASP_eV": 4.49, "difference_as_percent_of_the_gap": -0.4}}, "formation_energy_from_the_elements_in_mid_gap": {"dft_eV": 3.59, "VASP_eV": 3.73, "difference_as_percent": 3.6}}}, "DD-RSH-CAM": {"method": {"name": "DD-RSH-CAM supercell at one k-point, with the atoms relaxed from where r²SCAN left them after a search in PBEsol, and from the structures that were supplied afterwards, and corrected for its size, with r²SCAN's changes of energy in a larger supercell of 144 atoms", "program": "Our DFT code, after the semilocal runs in VASP 6.6.1, with our own scripts for the search, the relaxations and the size correction", "known_error": "As it's run here, against 9 measured levels of interstitials (all in Si or Ge), this method was 0.23 eV off on average, or 20% of the gap (54% at worst), and mostly too high, where guessing mid-gap is 26% off. Any that it didn't find in the gap (2) count as at its edge. That missed our pass mark, since it lacked over a fifth of the levels. It gave no value for 1 more. The tests of the method as it's run here weren't blind: the calculation, and our rules for which values count, were refined after results on those cases had been seen, though nothing was fitted to them."}, "values": {"host_band_gap_eV": 6.33, "stable_charges": [4, 2, -2, -4], "further_charges_may_be_stable": true, "transition_levels": [{"charges": "+4/+2", "above_valence_band_eV": 3.15, "below_conduction_band_eV": 3.18}, {"charges": "+2/-2", "above_valence_band_eV": 4.35, "below_conduction_band_eV": 1.98}, {"charges": "-2/-4", "above_valence_band_eV": 5.25, "below_conduction_band_eV": 1.08}]}, "second_code": {"method": "For a random sample, VASP repeated this study in DD-RSH-CAM with its own PAW files, from the same structures of r²SCAN's and those that were supplied, which it relaxed. It shares the host's gap, the step from the supercell's k-point to the valence-band top, the permittivity and r²SCAN's changes in a larger supercell. It tried only the spins that those structures had, and made no search for a lower state.", "levels_above_valence_band": {"(+4/+2)": {"dft_eV": 3.15, "VASP_eV": 3.06, "difference_as_percent_of_the_gap": -1.4}, "(+2/−2)": {"dft_eV": 4.35, "VASP_eV": 4.31, "difference_as_percent_of_the_gap": -0.6}, "(−2/−4)": {"dft_eV": 5.25, "VASP_eV": 5.2, "difference_as_percent_of_the_gap": -0.8}}}}}, "agreement": "The functionals r²SCAN, HSE06 and DD-RSH-CAM agree that this defect can turn positive (a donor level) or negative (an acceptor level), but not on its charges: in r²SCAN it is stable at a charge of +4, +2, +1, −2 and −4; in HSE06 and DD-RSH-CAM at +4, +2, −2 and −4. A level counts here however deep it is, and needn't dope the crystal. Further charges may be stable in each. Of the levels that can be compared, (+4/+2) differs most: r²SCAN, HSE06 and DD-RSH-CAM put it 43%, 46% and 50% of the way up their gaps, and differ by 7% of the gap. These results aren't independent: they share the structures that were supplied, the hybrids otherwise start from r²SCAN's structures and spins, or from each other's, and try no other charge, and r²SCAN takes HSE06's band edges.", "formation_energy_from_the_elements_in_mid_gap": {"about": "The guest comes from its element at 0 K, and any atom that it replaces returns to its own, so no compound limits their chemical potentials. The Fermi level is in the middle of HSE06's gap, and each method has its own lowest charge there. The elements have r²SCAN's structures and magnetic orders in each method, but for weak moments and moves worth under 0.05 eV, and any change that r²SCAN found in a larger supercell is added in each, unless the notes on HSE06 say otherwise. Unless it's noted otherwise, the r²SCAN and rev-vdW-DF2 values are VASP's, shifted by our DFT code's difference from it on single points in r²SCAN. The HSE06 value comes from the same code and supercells as its levels, with no dispersion forces. The rev-vdW-DF2 value comes from single points in VASP on r²SCAN's structures and spins, at each charge within 0.5 eV of the lowest in r²SCAN. HSE06's and rev-vdW-DF2's formation energies haven't been checked against measurements.", "r²SCAN": {"program": "VASP, shifted towards our DFT code", "charge": 2, "energy_eV": 3.75}, "HSE06": {"program": "our DFT code", "charge": 2, "energy_eV": 3.59, "by_charge_with_fermi_level_at_valence_band_top_eV": {"+4": -6.55, "+2": -1.69, "−2": 12.81, "−4": 21.84}}, "rev-vdW-DF2": {"program": "VASP, shifted towards our DFT code", "charge": 2, "energy_eV": 3.76}, "agreement": {"on_the_sign": "they agree", "spread_eV": 0.17, "spread_as_percent_of_the_mean_size": 5}}, "explaining_quantities": {"about": "These are for the first supercell, and the charges that came out stable, except those whose energy is only an estimate. Each functional relaxes from the last one's structure, and stops once it's predicted to gain under 8 meV more (16 in r²SCAN, after its first step), so distances may be a few hundredths of an Å off its own minimum, or still the last one's. One k-point can split bonds that should be equal, by as much as 6% for a soft centre in a narrow gap, and so a splitting of that size doesn't show a real distortion. A guest's move off its site may be false too. Orbitals are Kohn–Sham ones at the supercell's one k-point, which misses the band edges, and count from that functional's own valence-band top with no correction for the cell's charge, so they aren't transition levels. The nearest atoms needn't all be bonded.", "host_band_edges_on_r²SCAN's_structure_with_the_mean_potentials_aligned": {"r²SCAN": {"valence_band_top_eV": 0.0, "conduction_band_bottom_eV": 4.15}, "HSE06": {"valence_band_top_eV": -0.7, "conduction_band_bottom_eV": 4.51}}, "host_static_permittivity_in_r²SCAN_principal_values": [16.5, 21.0, 22.8], "r²SCAN": {"moments_and_shares": "within VASP's atomic spheres", "by_charge": {"+4": {"no_atom_moved_in_this_functional": true, "nearest_atoms_Å": {"O": [1.28, 1.28, 1.32, 2.48]}, "largest_move_of_a_host_atom_Å": 0.9, "the_cell's_moment_μB": 0, "highest_filled_orbital": {"eV": -0.12, "percent_on_the_guest": 0}, "lowest_empty_orbital": {"eV": 3.6, "percent_on_the_guest": 23}}, "+2": {"no_atom_moved_in_this_functional": true, "nearest_atoms_Å": {"O": [1.31, 1.33, 2.44], "Zr": [2.35]}, "largest_move_of_a_host_atom_Å": 0.48, "the_cell's_moment_μB": 0, "highest_filled_orbital": {"eV": 0.33, "percent_on_the_guest": 25}, "lowest_empty_orbital": {"eV": 3.72, "percent_on_the_guest": 37}}, "+1": {"nearest_atoms_Å": {"O": [1.4, 1.41], "Zr": [2.34, 2.4]}, "largest_move_of_a_host_atom_Å": 0.37, "the_cell's_moment_μB": 1, "moment_on_the_guest_μB": 0.34, "highest_filled_orbital": {"eV": 2.3, "percent_on_the_guest": 38}, "lowest_empty_orbital": {"eV": 3.93, "percent_on_the_guest": 20}}, "-2": {"no_atom_moved_in_this_functional": true, "nearest_atoms_Å": {"O": [1.39], "Zr": [2.07, 2.17, 2.23]}, "largest_move_of_a_host_atom_Å": 1.36, "the_cell's_moment_μB": 0, "highest_filled_orbital": {"eV": 1.79, "percent_on_the_guest": 25}, "lowest_empty_orbital": {"eV": 4.38, "percent_on_the_guest": 0}}, "-4": {"nearest_atoms_Å": {"Zr": [2.1, 2.14, 2.16, 2.17]}, "largest_move_of_a_host_atom_Å": 3.17, "the_cell's_moment_μB": 0, "highest_filled_orbital": {"eV": 1.36, "percent_on_the_guest": 36}, "lowest_empty_orbital": {"eV": 4.44, "percent_on_the_guest": 0}}}}, "HSE06": {"moments_and_shares": "Hirshfeld's and Voronoi's, in our DFT code", "by_charge": {"+4": {"nearest_atoms_Å": {"O": [1.28, 1.28, 1.3, 2.5]}, "largest_move_of_a_host_atom_Å": 0.91, "the_cell's_moment_μB": 0, "highest_filled_orbital": {"eV": -0.12, "percent_on_the_guest": 0}, "lowest_empty_orbital": {"eV": 4.89, "percent_on_the_guest": 22}}, "+2": {"nearest_atoms_Å": {"O": [1.31, 1.32, 2.46], "Zr": [2.36]}, "largest_move_of_a_host_atom_Å": 0.48, "the_cell's_moment_μB": 0, "highest_filled_orbital": {"eV": 0.44, "percent_on_the_guest": 32}, "lowest_empty_orbital": {"eV": 4.99, "percent_on_the_guest": 37}}, "-2": {"nearest_atoms_Å": {"O": [1.38], "Zr": [2.06, 2.17, 2.22]}, "largest_move_of_a_host_atom_Å": 1.35, "the_cell's_moment_μB": 0, "highest_filled_orbital": {"eV": 2.01, "percent_on_the_guest": 38}, "lowest_empty_orbital": {"eV": 5.51, "percent_on_the_guest": 0}}, "-4": {"nearest_atoms_Å": {"Zr": [2.1, 2.13, 2.17, 2.17]}, "largest_move_of_a_host_atom_Å": 3.17, "the_cell's_moment_μB": 0, "highest_filled_orbital": {"eV": 1.61, "percent_on_the_guest": 51}, "lowest_empty_orbital": {"eV": 5.58, "percent_on_the_guest": 1}}}}, "DD-RSH-CAM": {"moments_and_shares": "Hirshfeld's and Voronoi's, in our DFT code", "by_charge": {"+4": {"nearest_atoms_Å": {"O": [1.26, 1.26, 1.27, 2.51]}, "largest_move_of_a_host_atom_Å": 0.97, "the_cell's_moment_μB": 0, "highest_filled_orbital": {"eV": -0.11, "percent_on_the_guest": 0}, "lowest_empty_orbital": {"eV": 6.05, "percent_on_the_guest": 17}}, "+2": {"nearest_atoms_Å": {"O": [1.29, 1.3, 2.49], "Zr": [2.37]}, "largest_move_of_a_host_atom_Å": 0.46, "the_cell's_moment_μB": 0, "highest_filled_orbital": {"eV": 0.61, "percent_on_the_guest": 36}, "lowest_empty_orbital": {"eV": 6.15, "percent_on_the_guest": 30}}, "-2": {"nearest_atoms_Å": {"O": [1.36], "Zr": [2.06, 2.18, 2.22]}, "largest_move_of_a_host_atom_Å": 1.35, "the_cell's_moment_μB": 0, "highest_filled_orbital": {"eV": 2.34, "percent_on_the_guest": 39}, "lowest_empty_orbital": {"eV": 6.55, "percent_on_the_guest": 0}}, "-4": {"nearest_atoms_Å": {"Zr": [2.11, 2.13, 2.19, 2.19]}, "largest_move_of_a_host_atom_Å": 3.2, "the_cell's_moment_μB": 0, "highest_filled_orbital": {"eV": 1.93, "percent_on_the_guest": 53}, "lowest_empty_orbital": {"eV": 6.61, "percent_on_the_guest": 1}}}}}, "structure": {"host": {"relaxed_in": "r²SCAN", "relaxed_by": "our DFT code", "cell": {"a": 5.153, "b": 5.225, "c": 5.33, "beta": 99.41}, "sites": [["Zr", "4e", 0.2239, 0.0421, 0.2903], ["O", "4e", 0.0504, 0.7427, 0.5221], ["O", "4e", 0.4311, 0.167, 0.6554]], "starting_structure": "a measured one from the Crystallography Open Database"}, "defect_in_r²SCAN": {"supercell_vectors_Å": [[6.014, -5.225, -5.27], [6.014, 5.225, -5.27], [3.43, 0.0, 10.51]], "the_16_nearest_atoms_from_the_guest_by_charge_Å": {"+4": [["O", 0.23, -1.0, 0.77], ["O", -0.05, 0.02, -1.28], ["O", -0.45, 1.09, 0.6], ["O", 2.36, 0.66, -0.33], ["Zr", -2.07, -0.39, 1.4], ["Zr", 1.94, -0.9, -1.8], ["Zr", -1.35, 2.03, -1.36], ["Zr", 1.42, 2.36, 0.9], ["O", 0.72, -2.54, -1.26], ["O", -2.81, 0.77, -0.29], ["O", -2.34, -1.81, -0.13], ["O", 0.51, 2.77, -1.08], ["O", 1.89, 0.83, 2.28], ["O", -0.94, 0.2, 3.06], ["Zr", 1.36, -3.08, 0.72], ["O", 2.96, -1.88, -0.19]], "+2": [["O", -0.28, -0.87, 0.95], ["O", -0.67, 1.13, 0.22], ["Zr", 1.24, -0.37, -1.96], ["O", 2.06, 1.15, -0.61], ["O", -0.46, 0.76, -2.37], ["O", 0.2, -2.13, -1.45], ["Zr", -2.38, 0.01, 1.13], ["O", 1.51, 1.16, 2.0], ["O", 2.47, -1.47, -0.38], ["Zr", 0.94, -2.74, 0.52], ["Zr", 1.01, 2.71, 0.62], ["O", -2.73, -1.45, -0.36], ["O", -1.32, 0.69, 2.83], ["Zr", -1.68, 2.25, -1.67], ["O", 1.86, -1.54, 2.21], ["Zr", 3.13, 0.03, 1.0]], "+1": [["O", -0.48, 1.28, 0.34], ["O", -0.09, -0.84, 1.13], ["Zr", 1.34, -0.37, -1.89], ["Zr", -2.12, -0.01, 1.12], ["O", -0.26, 0.85, -2.38], ["O", 2.22, 1.15, -0.57], ["O", 0.37, -2.15, -1.38], ["O", 1.7, 1.18, 2.05], ["Zr", 1.08, -2.68, 0.59], ["O", 2.61, -1.46, -0.33], ["Zr", 1.15, 2.71, 0.66], ["O", -2.6, -1.5, -0.32], ["Zr", -1.51, 2.25, -1.6], ["O", -2.99, 1.09, -0.53], ["O", -1.18, 0.68, 2.93], ["Zr", 0.6, -0.34, 3.29]], "-2": [["O", 0.95, -0.8, -0.62], ["Zr", -1.53, 1.06, 0.9], ["Zr", 0.66, -1.5, 1.43], ["Zr", -1.08, -1.06, -1.64], ["Zr", 1.13, 1.47, -1.25], ["O", -2.45, 0.38, -0.93], ["O", -0.46, 0.04, 2.71], ["O", -0.58, -2.68, -0.23], ["O", -0.46, 2.71, -0.26], ["O", 0.45, 0.11, -2.79], ["O", 2.42, -0.38, 1.69], ["O", 1.92, 2.22, 0.66], ["O", 3.04, 0.6, -1.04], ["O", -2.79, -0.38, 1.73], ["O", -0.86, 2.59, 2.37], ["O", 1.85, -3.07, 0.71]], "-4": [["Zr", -0.94, -1.28, -1.38], ["Zr", 1.56, 1.04, -1.03], ["Zr", -0.98, 1.53, 1.18], ["Zr", 1.14, -1.06, 1.52], ["O", 2.51, 0.36, 0.82], ["O", -0.41, 0.06, 2.67], ["O", 0.64, -2.71, 0.27], ["O", 0.6, 2.73, 0.17], ["O", 0.56, 0.03, -2.75], ["O", -1.83, 2.33, -0.64], ["O", -2.02, 0.29, -2.35], ["O", -2.92, -0.98, -0.55], ["O", -2.92, 0.77, 1.17], ["O", 2.86, -0.41, -1.76], ["O", -2.2, -2.17, 1.88], ["O", 0.92, 2.57, -2.45]]}}}, "notes": {"on all the methods": ["Charges from +4 to −4 were calculated, in a supercell of 72 atoms whose images lie 9.6 Å apart. There, at one mean-value k-point, away from Γ, VASP relaxed 133 defect structures with PBEsol, and then, with r²SCAN, the best at each charge that the defect held. A relaxation stops, often at its first step in the second functional, once it is predicted to gain under 4 meV more in the first or 8 meV in the second (16 after its first step), and that gain is counted. One that runs out of steps may have up to 50 meV left. The size correction (after Kumagai and Oba) uses a static permittivity of 17 to 23 by axis. Of the structures in PBEsol, 72 began from random places, at charges of +4, +2, +1, 0, −1 and −2, and three of these came to no usable end. Where PBEsol left other forms near the best there, the lowest few were relaxed in r²SCAN too. Last, nine in PBEsol began from the best structure of a nearby charge. That stage, with its finds carried to nearby charges, lowered the first supercell's own state by 0.06 eV at 0 and 0.25 eV at −1. Since the first supercell's size can decide between close structures, one more of them, at a charge of +4, was relaxed in r²SCAN in a larger one too. No clearly lower state came of that. After all that, four more structures were supplied, since other runs of ours suggested a lower state or a further stable charge. At +3, −3 and −4 there were four from a separate search of ours for the same defect, in r²SCAN and HSE06, whose moves of the atoms were copied from a wider supercell. Each was relaxed in r²SCAN in the first supercell and, if it was sound there, in the larger one, which decides. At −3 and −4 it gave the only state that the defect holds by itself in r²SCAN. At +3 it gave no clearly lower state that is counted in r²SCAN. This study's search in PBEsol hadn't reached −3 and −4. No such find was supplied at other charges, whose changes in the larger supercell stay as they were.", "But for what was supplied, only its likeliest places and some random ones were calculated, so a lower one may have been missed.", "A guest that takes a host atom's site, and leaves that atom between the others, can count as this defect too, but the search often misses such forms. The values aren't compared with those of the two as separate defects, which may cost less.", "At a charge of −4 it has in effect taken one O's site in the first supercell, so the atom without a site is the host's.", "Only the nearest neighbours are listed, so longer bonds may be left out.", "Every value leaves out spin–orbit coupling, which in r²SCAN hardly changes the host's gap.", "The host was relaxed with its symmetry kept. On a coarser k-mesh that both codes took, VASP's gap with the supercell's PAW files differs from our DFT code's in HSE06 by +0.003 eV (+0.1%), and in DD-RSH-CAM by +0.014 eV (+0.2%).", "DD-RSH-CAM's share of exact exchange comes from the electronic permittivity in r²SCAN, and wasn't made self-consistent. Fitted to the screening in the random-phase approximation on r²SCAN's bands, its inverse range is 1.47 Å⁻¹.", "The search can still miss a lower structure. In 91 settled defects of a random sample, twelve further random starting structures at each charge that they held lowered the least energy at some Fermi level by over 0.1 eV in 11, in r²SCAN's first supercell. The median of those falls was 0.4 eV (17% of the gap), and the largest 1.9 eV. Counting unstable charges too, 27 of 424 states fell by over 0.1 eV. This record's values include no such further random structures.", "At a charge of 0 and −1, the stage with random starts replaced the search's earlier state, for a gain of under 0.5 eV. That earlier state didn't go on to any larger supercell or hybrid, where it could be the lower. ", "To scale any error here, 0.1 eV is 1.9% of this crystal's gap in HSE06. The tests and other runs of ours that the methods' notes cite mostly used earlier builds of the programs."], "on r²SCAN": ["Aligned by the mean electrostatic potential, HSE06's valence-band top lies 0.70 eV below r²SCAN's, and its conduction-band bottom 0.36 eV above r²SCAN's, whose gap is 4.15 eV with the supercell's settings. Unless it is said below, a deep level stays put while those edges move, so its depth changes by that edge's shift.", "With r²SCAN, VASP also relaxed the states that are stable or nearly so in a larger supercell, of 144 atoms whose images lie 12.5 Å apart, and corrected them likewise. That changed their energies by +0.24 eV at +4, +0.16 eV at +3, +0.07 eV at +2, +0.03 eV at +1, 0.00 eV at 0, 0.00 eV at −1, −0.02 eV at −2, −0.05 eV at −3 and −0.13 eV at −4. The results include those changes, while the structures and the relaxation that follows a capture are the first cell's. Any other charge takes the change of the nearest one that was repeated. Counting from the valence-band top, the first cell alone gave (+4/+2) at 2.32 eV; (+2/+1) at 3.49 eV; (+1/−2) at 3.55 eV; (−2/−4) at 4.36 eV.", "The level (+4/+2) takes more than one electron at once (negative U), and there the charge +3 lies 0.68 eV higher. The level (+1/−2) takes more than one electron at once (negative U), and there the charge 0 lies 0.00 eV higher and −1 lies 0.12 eV higher. The level (−2/−4) takes more than one electron at once (negative U), and there the charge −3 lies 1.08 eV higher.", "At a charge of +2, it has 2 O at 1.32 Å. At a charge of +1, with one unpaired electron and 49% of the atoms' spin on one C, it has 2 O at 1.41 Å. At a charge of +4, it has 3 O at 1.28 to 1.32 Å, and 2 O atoms have moved 0.8 to 0.9 Å towards it. At a charge of −2, it has 1 O at 1.39 Å, and one O atom has moved 1.4 Å away from it. At a charge of −4, it has 4 Zr at 2.10 to 2.17 Å, and one O atom has moved 3.2 Å away from it.", "At a charge of −2 the defect can capture a hole from the valence-band top, which frees 3.42 eV. The atoms then rearrange, by 11.5 amu^½ Å in mass-weighted distance, and give 1.17 eV to phonons, so the emission peaks at 2.25 eV. Of that relaxation, 0.33 eV is the correction for the cell's size, mostly for the ions' polarisation beyond it. The motion and its forces are only those within the cell. An atom moves by 1.5 Å or more, even to the nearest copy of the final structure. Any error in HSE06's gap passes into these energies. This capture is at the level (−1/−2), 3.42 eV above the valence-band top and 1.79 eV below the conduction-band bottom. That isn't among the levels above, since the state at a charge of −1 misses being stable by 0.12 eV where it comes nearest. In that state, with one unpaired electron and 45% of the atoms' spin on one C, it has 1 O at 1.41 Å. One pair of parabolas doesn't describe so long a move, so the phonons' energy, the Huang–Rhys factor and the barrier can't be trusted. The hole is taken from its band's edge, though by this method it first traps itself in this crystal, by 0.38 eV, which would lower the zero-phonon line by as much. In our tests of an earlier version of this method in GaN, emission peaks were 0.15 to 0.9 eV too low, or 4 to 26% of its gap.", "The study stops at a charge of −4, though the defect may have room for more electrons. So a level may be missing, and the formation energy too high where the Fermi level is high.", "With the Fermi level at the valence-band top, the formation energy is 17.99 eV at a charge of −3. By these runs that charge is never stable.", "With the Fermi level less than 1.48 eV above the valence-band top its energy is below zero, so it would form until it had pushed the Fermi level back.", "The size correction reaches 1.8 eV in the first supercell, so the energy at a charge of +4 is less sure. HSE06 often makes so wide a gap too narrow, by a few tenths of an eV or, in the widest, by over 2 eV, so levels may lie further from one edge or both than is given, and one just inside the true gap may be missed. The edges' error also passes into the formation energies of charged states, and of those with a shallow or localised carrier.", "The chemical potentials rest on energies at 0 K in r²SCAN, by our DFT code, of the elements, the host and any competing phases, each relaxed within its symmetry and searched for lower magnetic states in small cells. Those phases were picked from lists of known and predicted crystals by earlier calculations and learned potentials' estimates, so one may have been missed. Unmeasured cells that seem to be only the host with a little of the guest weren't counted."], "on HSE06": ["Our DFT code then relaxed the perfect cell and eleven of the defect's structures in HSE06, on the same lattice. The perfect cell's atoms moved by up to 0.01 Å, which gained 0.04 eV, and the defect's structures were given the same moves beforehand. The valence-band top and the gap of 5.29 eV are HSE06's by our DFT code for the crystal's own cell, whose atoms were relaxed likewise, but on a k-mesh and with its symmetry kept. That widened the gap by 0.08 eV.", "At each structure's end our DFT code searched for a lower electronic state, with the net spin free. The atoms were held in that search, so it can miss a state that is lower only once they have moved. For the states that count it found none more than 0.03 eV lower.", "Last, this hybrid relaxed the defect straight from each supplied structure. At +3, −3 and −4 that gave the state that counts, whose gain on relaxing is from there.", "With r²SCAN, VASP also relaxed the states that are stable or nearly so in a larger supercell, of 144 atoms whose images lie 12.5 Å apart, and corrected them likewise. That changed their energies by +0.24 eV at +4, +0.16 eV at +3, +0.07 eV at +2, +0.03 eV at +1, 0.00 eV at 0, 0.00 eV at −1, −0.02 eV at −2, −0.05 eV at −3 and −0.13 eV at −4. HSE06 wasn't run in that cell, and its energies at those charges are given the same changes. Any other charge takes the change of the nearest one that was repeated. But the hybrid's state takes +0.01 eV at +3 instead, which is r²SCAN's change for another of its structures or spins.", "As the Fermi level rises through the gap, the defect's charge goes from +4 to +2, then −2, then −4. (+4/+2) lies 2.43 eV above the valence-band top and 2.86 eV below the conduction-band bottom. It takes more than one electron at once (negative U), and there the charge +3 lies 0.54 eV higher. (+2/−2) lies 3.63 eV above the valence-band top and 1.66 eV below the conduction-band bottom. It takes more than one electron at once (negative U), and there the charge +1 lies 0.08 eV higher, 0 lies 0.09 eV higher and −1 lies 0.34 eV higher. (−2/−4) lies 4.51 eV above the valence-band top and 0.77 eV below the conduction-band bottom. It takes more than one electron at once (negative U), and there the charge −3 lies 1.33 eV higher.", "Counting from the valence-band top, the study from r²SCAN's energies, in HSE06's gap of 5.21 eV on r²SCAN's structure, has (+4/+2) at 2.24 eV; (+2/+1) at 3.45 eV; (+1/−2) at 3.53 eV; (−2/−4) at 4.30 eV.", "At a charge of +2, it has 2 O at 1.31 Å. At a charge of +4, it has 3 O at 1.28 to 1.30 Å, and 2 O atoms have moved 0.9 Å towards it. At a charge of −2, it has 1 O at 1.38 Å, and one O atom has moved 1.4 Å away from it. At a charge of −4, it has 4 Zr at 2.10 to 2.17 Å, and one O atom has moved 3.2 Å away from it.", "The defect's own relaxation in HSE06 gained 0.06 eV at +4, 0.59 eV at +3, 0.04 eV at +2, 0.02 eV at +1, 0.01 eV at 0, 0.02 eV at −1, 0.01 eV at −2, 0.43 eV at −3 and 0.66 eV at −4.", "The following capture's numbers are only for information, and aren't settled, since one of its two states isn't counted as stable. At a charge of −2 the defect can capture a hole from the valence-band top, which frees 3.29 eV. The atoms then rearrange, by 11.4 amu^½ Å in mass-weighted distance, and give 1.15 eV to phonons, so the emission peaks at 2.14 eV. Of that relaxation, 0.33 eV is the correction for the cell's size, mostly for the ions' polarisation beyond it. The motion and its forces are only those within the cell. An atom moves by 1.5 Å or more, even to the nearest copy of the final structure. By the forces that set off that motion, the phonons' mean energy is 71 meV, and so the Huang–Rhys factor is 16. That makes the band 0.67 eV wide at half its height in the cold, and 0.72 eV at 300 K. The two states' parabolas cross 0.99 eV up, which is the classical barrier to capture without light. Any error in HSE06's gap passes into these energies. This capture is at the level (−1/−2), 3.29 eV above the valence-band top and 2.00 eV below the conduction-band bottom. That isn't among the levels above, since the state at a charge of −1 misses being stable by 0.34 eV where it comes nearest. In that state, with one unpaired electron and 45% of the atoms' spin on one C, it has 1 O at 1.42 Å.", "The study stops at a charge of −4, though the defect may have room for more electrons. So a level may be missing where the Fermi level is high.", "HSE06 often makes so wide a gap too narrow, by a few tenths of an eV or, in the widest, by over 2 eV, so levels may lie further from one edge or both than is given, and one just inside the true gap may be missed."], "on DD-RSH-CAM": ["Our DFT code then relaxed the perfect cell and eleven of the defect's structures in DD-RSH-CAM, on the same lattice. The perfect cell's atoms moved by up to 0.06 Å, which gained 0.17 eV, and the defect's structures were given the same moves beforehand. The valence-band top and the gap of 6.33 eV are DD-RSH-CAM's by our DFT code for the crystal's own cell, whose atoms were relaxed likewise, but on a k-mesh and with its symmetry kept. That widened the gap by 0.17 eV. DD-RSH-CAM's share of exact exchange falls from 100% at short range to 21% at long range, which is the inverse of the crystal's electronic permittivity, and is half way between at 0.3 Å. Where a band edge is made of d levels whose shell isn't full, DD-RSH-CAM's gap can be far too wide: by 1 to 3 eV in the monoxides from MnO to NiO (Liu et al., 2020, J. Phys.: Condens. Matter 32, 015502). In our tests it is 0.7 eV too wide in TiO₂, whose shell is empty, and in LiCoO₂, whose cobalt has no moment, it is 6.5 eV where HSE06 gives 4.2.", "At each structure's end our DFT code searched for a lower electronic state, with the net spin free. The atoms were held in that search, so it can miss a state that is lower only once they have moved. For the states that count it found none more than 0.03 eV lower.", "Last, this hybrid relaxed the defect straight from each supplied structure. At +3, −3 and −4 that gave the state that counts, whose gain on relaxing is from there.", "With r²SCAN, VASP also relaxed the states that are stable or nearly so in a larger supercell, of 144 atoms whose images lie 12.5 Å apart, and corrected them likewise. That changed their energies by +0.24 eV at +4, +0.16 eV at +3, +0.07 eV at +2, +0.03 eV at +1, 0.00 eV at 0, 0.00 eV at −1, −0.02 eV at −2, −0.05 eV at −3 and −0.13 eV at −4. DD-RSH-CAM wasn't run in that cell, and its energies at those charges are given the same changes. Any other charge takes the change of the nearest one that was repeated. But the hybrid's state takes +0.01 eV at +3 instead, which is r²SCAN's change for another of its structures or spins.", "As the Fermi level rises through the gap, the defect's charge goes from +4 to +2, then −2, then −4. (+4/+2) lies 3.15 eV above the valence-band top and 3.18 eV below the conduction-band bottom. It takes more than one electron at once (negative U), and there the charge +3 lies 0.42 eV higher. (+2/−2) lies 4.35 eV above the valence-band top and 1.98 eV below the conduction-band bottom. It takes more than one electron at once (negative U), and there the charge +1 lies 0.12 eV higher, 0 lies 0.17 eV higher and −1 lies 0.39 eV higher. (−2/−4) lies 5.25 eV above the valence-band top and 1.08 eV below the conduction-band bottom. It takes more than one electron at once (negative U), and there the charge −3 lies 1.39 eV higher.", "Counting from the valence-band top, the study from r²SCAN's energies, in HSE06's gap of 5.2 eV, has (+4/+2) at 2.24 eV; (+2/+1) at 3.45 eV; (+1/−2) at 3.53 eV; (−2/−4) at 4.30 eV. That puts (+4/+2) 2.97 eV, (+2/+1) 1.75 eV, (+1/−2) 1.67 eV and (−2/−4) 0.90 eV below HSE06's conduction-band bottom.", "At a charge of +2, it has 2 O at 1.29 Å. At a charge of +4, it has 3 O at 1.27 Å, and 2 O atoms have moved 0.9 to 1.0 Å towards it. At a charge of −2, it has 1 O at 1.36 Å, and one O atom has moved 1.4 Å away from it. At a charge of −4, it has 4 Zr at 2.11 to 2.19 Å, and one O atom has moved 3.2 Å away from it.", "The defect's own relaxation in DD-RSH-CAM gained 0.33 eV at +4, 0.71 eV at +3, 0.16 eV at +2, 0.09 eV at +1, 0.04 eV at 0, 0.10 eV at −1, 0.04 eV at −2, 0.51 eV at −3 and 0.72 eV at −4.", "The following capture's numbers are only for information, and aren't settled, since one of its two states isn't counted as stable. At a charge of +3 the defect can capture a hole from the valence-band top, which frees 3.57 eV. Its luminescence isn't settled, since the larger supercell changed its two charges' energies unequally, and gave no relaxation energy that applies to it, so these numbers are only for information. The atoms then move, by 9.4 amu^½ Å in mass-weighted distance, and give 2.56 eV to phonons, so the emission peaks at 1.01 eV. Of that relaxation, 0.41 eV is the correction for the cell's size, mostly for the ions' polarisation beyond it. The motion and its forces are only those within the cell. Any error in DD-RSH-CAM's gap passes into these energies. So this capture's relaxation may include a step from one well to another, which one pair of parabolas doesn't describe, and no phonon energy, Huang–Rhys factor, barrier or width is given. This capture is at the level (+4/+3), 3.57 eV above the valence-band top and 2.76 eV below the conduction-band bottom. That isn't among the levels above, since the state at a charge of +3 misses being stable by 0.42 eV where it comes nearest. In that state, with one unpaired electron and 47% of the atoms' spin on one C, it has 3 O at 1.33 to 1.37 Å.", "The study stops at a charge of −4, though the defect may have room for more electrons. So a level may be missing where the Fermi level is high."]}, "run_times": ["HSE06 single point, with a search for lower states, in our DFT code (72 atoms): 25 s on one H200.", "HSE06 relaxation, with a search for lower states, in our DFT code, 6 runs (72 to 73 atoms): 11 to 25 s each on one H200.", "HSE06 band edges of the host in our DFT code (12 atoms): 12 s on 16 vCPUs (AMD EPYC).", "HSE06 relaxation of the host's own cell in our DFT code (12 atoms): 41 s on 8 vCPUs (AMD EPYC).", "HSE06 band edges of the host in our DFT code (12 atoms): 31 s on 8 vCPUs (Intel Xeon).", "HSE06 relaxation, with a search for lower states, in our DFT code, 6 runs (73 atoms): 524 to 1,316 s each on 8 vCPUs (AMD EPYC, Intel Xeon).", "DD-RSH-CAM single point, with a search for lower states, in our DFT code (72 atoms): 23 s on one H200.", "DD-RSH-CAM relaxation, with a search for lower states, in our DFT code, 6 runs (72 to 73 atoms): 27 to 37 s each on one H200.", "DD-RSH-CAM band edges of the host in our DFT code (12 atoms): 20 s on 16 vCPUs (AMD EPYC).", "DD-RSH-CAM relaxation of the host's own cell in our DFT code (12 atoms): 230 s on 8 vCPUs (Intel Xeon).", "DD-RSH-CAM band edges of the host in our DFT code (12 atoms): 51 s on 8 vCPUs (AMD EPYC).", "DD-RSH-CAM relaxation, with a search for lower states, in our DFT code, 5 runs (73 atoms): 1,213 to 3,522 s each on 8 vCPUs (AMD EPYC, Intel Xeon).", "HSE06 relaxation, with a search for lower states, in our DFT code (73 atoms): 20 s on one H100.", "HSE06 single point, with a search for lower states, in our DFT code (73 atoms): 1,177 s on 8 vCPUs (Intel Xeon).", "DD-RSH-CAM relaxation, with a search for lower states, in our DFT code (73 atoms): 33 s on one H100.", "DD-RSH-CAM single point, with a search for lower states, in our DFT code (73 atoms): 335 s on 8 vCPUs (Intel Xeon).", "HSE06 single point of a reference in our DFT code (4 atoms): 24 s on 8 vCPUs (AMD EPYC).", "r²SCAN single point, with a search for lower states, in our DFT code, 6 runs (72 to 73 atoms): 34 to 123 s each on 8 vCPUs (AMD EPYC, AMD EPYC 9755, Intel Xeon).", "r²SCAN single point of a reference in our DFT code (4 atoms): 4 s on 8 vCPUs (AMD EPYC).", "G₀W₀ of the host in our DFT code (12 atoms): 22 s on 16 vCPUs (AMD EPYC).", "G₀W₀ of a doped supercell in our DFT code, 2 runs (73 atoms): 44 to 51 s each on 16 vCPUs (AMD EPYC)."]}